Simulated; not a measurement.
{"formula": "La2NiSe", "space_group": "Cmcm", "property": "optical response and colour of a metal", "method": {"name": "r²SCAN+rVV10", "program": "dft", "known_error": "In our tests on 21 metals, its reflectance near 633 nm missed the measured one by 4 percentage points in the median, but by 19 to 28 in copper, TiN and AuAl₂, and in an earlier test by 38 in VN."}, "notes": ["The spectrum is that of independent particles, without local fields or spin–orbit coupling. The free electrons' damping isn't calculated, but taken as 0.1 eV. The transitions between bands are smeared by 0.1 eV, and their lifetimes, which would smooth peaks and dips, are left out.", "A reflectance is a flat surface's at normal incidence, and the colour is that of its mirror reflection in daylight. They and ε are means over polarisations. The film is free-standing and has that mean ε, and the sunlight is AM1.5G. The sphere is far smaller than the wavelength, and a value for a range is a mean over photon energy.", "r²SCAN+rVV10 misplaces the f levels of La, so the transitions from or to them are unreliable.", "The lowest plasmon is taken as the first energy at which ε₁ rises through zero with an ε₂ under 2, or under 5 if that zero is sharp. The strongest peak of energy loss can lie far higher. Over 8 eV ε₁ often grazes zero, so the plasmon can be many eV wide, and another zero could have counted. Its energy hasn't been tested against measurement."], "values": {"unscreened_plasma_energy_of_free_electrons_eV": 2.56, "least_unscreened_plasma_energy_over_polarisations_eV": 1.34, "polarisation_of_plasmon_and_onset": "along c", "lowest_plasmon_eV": 11.65, "interband_onset_eV": null, "reflectance_percent": {"450 nm": 41, "550 nm": 45, "633 nm": 47, "650 nm": 48}, "permittivity_at_633_nm": {"ε1": -0.77, "ε2": 11}, "interband_ε2": {"0.5 eV": 78, "0.75 eV": 40, "1 eV": 31, "1.25 eV": 20, "1.5 eV": 12, "2 eV": 11, "3 eV": 5.9, "5 eV": 6.9}, "plasmonic_quality_−ε1/ε2_at_633_nm": 0.07, "colour_CIELAB": {"L*": 73, "a*": 0, "b*": 6, "C*": 6}, "sunlight_absorbed_by_an_opaque_piece_percent": 46, "daylight_through_a_10_nm_film_percent": 41, "width_of_hyperbolic_range_eV": 0.0, "absorption_of_a_small_sphere_in_water_um2_per_um3": {"400 to 700 nm": 28, "700 to 1350 nm": 8.2}, "mean_interband_ε2_from_800_to_2500_nm": 32}, "structure": {"cell": {"a": 4.059, "b": 23.199, "c": 4.389}, "sites": [["La", "4c", 0, 0.0583, 0.25], ["La", "4c", 0, 0.3203, 0.25], ["Ni", "4c", 0, 0.4666, 0.25], ["Se", "4c", 0, 0.1895, 0.25]], "relaxed_in": "r²SCAN+rVV10", "starting_structure": "a calculated one from the Alexandria database"}, "ground_state": {"method": "r²SCAN+rVV10", "program": "dft", "energy_above_hull_meV_per_atom": 72, "magnetic_order": "none"}, "notes_on_the_results": {"notes": ["The free electrons' plasma energy is 2.56 eV (2.6 along a, 1.3 along b and 3.3 along c). The plasmon is given for light polarised along c, where the crystal conducts best. That polarisation's ε₁ first rises through zero at 3.14 eV, but with an ε₂ of 4.4 that is too damped to count as a plasmon. With such a loss a zero counts only if its width is under a fifth of its energy, and this one's width is 2.78 eV. The lowest zero that is sharp, or has little loss, is the plasmon at 11.65 eV.", "Up to 8 eV, the mean ε₂ of the transitions between bands has a local peak of 7.4 at 4.8 eV. For light polarised along c, the ε₂ of the transitions between bands is already over 1 at 0.3 eV, the lowest energy that is looked at, so no onset is given. A clear window, in which it stays under 1 just above the plasmon, is looked for only where the plasmon lies under 5 eV.", "At 633 nm, by axis, ε is −3.2 + 8.9i along a, 3.7 + 14i along b and −2.8 + 9.7i along c. Depending on the polarisation, it reflects 50% along a, 44% along b and 49% along c, a contrast of 6 points.", "Between 0.5 and 5 eV, a small sphere of it in water absorbs with its most prominent peak at 2.95 eV, where its cross-section for each volume is 42 μm² per μm³ and ε is −1.1 + 4.8i for the polarisation that absorbs most. By 5 eV that cross-section has risen further, to 52. The sphere's plasmon needs ε₁ near −3.5 and a small ε₂.", "From 5.16 eV to 6.88 eV, ε₁ is negative for one polarisation and positive for another, and that is the widest of several such stretches. But to count as hyperbolic it has to be larger in size than ε₂ in both, and no such range is 0.05 eV wide. Within that stretch it comes nearest at 5.76 eV, where ε is 0.19 + 7.6i along a, −1.3 + 5.6i along b and 1.6 + 6.6i along c."]}, "run_times": {"this_property": ["r²SCAN+rVV10 single point with independent-particle optics (8 atoms, 384 k-points, 192-point k-mesh for the optics, 173 bands, k·p interpolation between the k-points): 94 s on 4 vCPUs (AMD EPYC)."]}}